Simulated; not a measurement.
{"material": "Nb₃Sn on F-terminated diamond(110)", "family": "contacts to diamond", "design": {"semiconductor": "diamond", "face": "(110)", "contact": "Nb3Sn", "termination": "F"}, "name": "Nb₃Sn on F-terminated diamond(110)", "semiconductor": "diamond", "semiconductor_face": "(110)", "contact": "Nb3Sn", "contact_structure": "relaxed from COD 1523423", "contact_space_group": "Pm-3n", "spin": "none, so any magnetic order is left out", "terminating_element": "F", "segregated_element": null, "method": "Periodic cells of alternating semiconductor and contact, each with two interfaces and its own orientation of the contact, which takes the strain. The learned potential PET-MAD chose each cell's endings and arrangement. Our DFT code then relaxed all but the semiconductor's middle in r²SCAN (PAW, 480 eV). A barrier joins r²SCAN's Fermi level to the bulk's HSE06 band edges through the electrostatic potential in that middle, with spin–orbit coupling in the valence edge. It and the interface energy are means of the cell's two interfaces. The interface energy is against the bulk semiconductor and the strained contact, whose strain energy is the learned potential's, at the chemical potentials given, which are in the middle of any range that is left free, and against the pure element for any added atoms. That with no reservoir has each cell at the potentials that favour it least, of those that the two crystals allow. A relaxation has settled once its forces are under 0.12 eV/Å and the next step promises under 0.03 eV, or once they are under 0.35 eV/Å and two steps have gained under 0.03 eV.", "check_against_measurements": {"summary": "This method failed its comparison with measurements on such contacts. Against published hole barriers of 38 contacts on bare or terminated diamond, it was 0.62 eV off (root mean square), and 0.31 eV too high on average. The difference between two contacts or terminations was 0.66 eV off, which ties with the 0.67 eV of predicting none. Compounds and interface energies are unchecked. That comparison came before terminated faces were made to keep their order, and a rerun of most of those cases was no better. The calculated gap is 5.30 eV, against a measured 5.47 (as quoted by Baumann and Nemanich, Journal of Applied Physics 83, 2072, 1998). So these values are this method's, and aren't known to be a real contact's.", "properties": {}}, "notes": ["the interface energy includes the added atoms' binding, against their own gas or crystal, so it can be negative", "every interface is clean and at 0 K; the search lets the outer 3 to 4 Å of each crystal mix, which for a reactive metal can take up most or all of the contact, as that may be only 11 Å thick", "the search is short and can miss the lowest arrangement, and the barriers have no image lowering or band bending", "the k-mesh is shifted to leave out the zone's centre, so states at a band's very edge aren't sampled; a negative barrier means that the Fermi level lies in the band, and its size is rough", "VASP supplied the band edges' small steps from the k-mesh to the true extrema, and the spin–orbit shift", "each face has one terminating atom for each of its outer atoms, and the search favoured arrangements that keep that layer on it under the contact"], "caution": "Some of these results are doubtful; see the notes after them.", "electron_barrier_eV": 0.36, "hole_barrier_eV": 4.93, "hse06_band_gap_eV": 5.3, "interface_energy_J_per_m2": -2.97, "interface_energy_with_no_reservoir_J_per_m2": -2.9, "values_are": "means over the cells", "cells_without_a_result": 0, "barrier_standard_error_eV": 0.13, "barrier_standard_error_is": "from the 0.23 eV by which such a contact's cells usually scatter", "chemical_potentials_against_the_elements_eV": {"C": 0.0, "Nb": -0.17, "Sn": -0.51}, "cells": [{"contact_face": "(100)", "contact_strains_percent": [0.7, -5.1], "area_angstrom2": 53.8, "formula": "C180F24Nb35Sn12", "electron_barrier_eV": 0.37, "hole_barrier_eV": 4.93, "interface_energy_J_per_m2": -2.9, "rough_electron_barriers_at_the_semiconductors_upper_and_lower_faces_from_the_field_in_its_middle_eV": [0.24, 0.5], "k_mesh": [4, 4, 1], "largest_force_eV_per_angstrom": 0.705, "relaxation_settled": false, "thickest_mixed_layer_angstrom": 0.0, "contact_atoms": 47, "contact_atoms_over_3.6_angstrom_from_the_semiconductors": 47, "structure_from_the_learned_potential": {"lattice_angstrom": [[0.0, 7.121, 0.0], [-7.553, 0.0, 0.0], [0.497, -1.281, 39.164]], "species": ["Sn", "Sn", "Nb", "Nb", "Nb", "Nb", "Nb", "Nb", "Nb", "Nb", "Nb", "Sn", "Nb", "Sn", "F", "F", "F", "F", "F", "F", "F", "F", "F", "F", "F", "F", "C", "C", "C", "C", "C", "C", "C", "C", "C", "C", "C", "C", "C", "C", "C", "C", "C", "C", "C", "C", "C", "C", "C", "C", "C", "C", "C", "C", "C", "C", "C", "C", "C", "C", "C", "C", "C", "C", "C", "C", "C", "C", "C", "C", "C", "C", "C", "C", "C", "C", "C", "C", "C", "C", "C", "C", "C", "C", "C", "C", "C", "C", "C", "C", "C", "C", "C", "C", "C", "C", "C", "C", "C", "C", "C", "C", "C", "C", "C", "C", "C", "C", "C", "C", "C", "C", "C", "C", "C", "C", "C", "C", "C", "C", "C", "C", "C", "C", "C", "C", "C", "C", "C", "C", "C", "C", "C", "C", "C", "C", "C", "C", "C", "C", "C", "C", "C", "C", "C", "C", "C", "C", "C", "C", "C", "C", "C", "C", "C", "C", "C", "C", "C", "C", "C", "C", "C", "C", "C", "C", "C", "C", "C", "C", "C", "C", "C", "C", "C", "C", "C", "C", "C", "C", "C", "C", "C", "C", "C", "C", "C", "C", "C", "C", "C", "C", "C", "C", "C", "C", "C", "C", "C", "C", "C", "C", "C", "C", "C", "C", "F", "F", "F", "F", "F", "F", "F", "F", "F", "F", "F", "F", "Nb", "Sn", "Sn", "Nb", "Nb", "Nb", "Nb", "Nb", "Nb", "Sn", "Sn", "Nb", "Nb", "Nb", "Nb", "Nb", "Nb", "Nb", "Nb", "Nb", "Nb", "Sn", "Sn", "Nb", "Nb", "Sn", "Sn", "Nb", "Nb", "Nb", "Nb", "Nb", "Nb"], "cartesian_positions_angstrom": [[-3.655, 5.712, -15.922], [-7.43, 2.146, -15.909], [-0.846, 4.841, -15.842], [-4.622, 1.286, -15.841], [-2.682, 3.014, -15.838], [-6.459, 6.566, -15.835], [-1.762, 0.361, -14.428], [-5.536, 3.928, -14.414], [-2.749, 4.886, -13.298], [-6.501, 1.325, -13.27], [-4.567, 6.515, -13.256], [-3.634, 2.142, -13.174], [-0.742, 2.953, -13.234], [-7.437, 5.709, -13.167], [-0.022, 3.108, -10.736], [-5.078, 6.656, -10.725], [-6.275, 1.313, -10.706], [-3.778, 4.866, -10.697], [-2.481, 6.677, -10.673], [-1.3, 1.301, -10.655], [-4.997, 3.153, -10.628], [-2.541, 3.15, -10.618], [-1.245, 4.827, -10.596], [-7.56, 6.735, -10.592], [-6.336, 4.814, -10.598], [-3.782, 1.24, -10.562], [-0.014, 2.638, -9.417], [-5.042, 6.195, -9.401], [-3.777, 5.366, -9.405], [-6.301, 1.815, -9.404], [-2.517, 6.199, -9.388], [-1.266, 1.804, -9.385], [-5.036, 2.638, -9.373], [-2.523, 2.633, -9.352], [-1.264, 5.368, -9.347], [-6.304, 5.366, -9.358], [-7.561, 6.199, -9.346], [-3.783, 1.808, -9.332], [-7.558, 3.576, -8.199], [-5.036, 0.011, -8.2], [-6.299, 0.874, -8.2], [-2.523, 0.015, -8.184], [-3.786, 4.437, -8.194], [-1.262, 0.878, -8.186], [-5.043, 3.571, -8.18], [-7.56, 0.012, -8.169], [-6.298, 4.434, -8.173], [-1.263, 4.431, -8.17], [-2.521, 3.574, -8.17], [-3.783, 0.875, -8.158], [-7.558, 2.667, -6.933], [-3.782, 5.342, -6.929], [-6.297, 1.78, -6.931], [-1.264, 1.782, -6.921], [-5.044, 6.23, -6.928], [-2.52, 6.23, -6.921], [-5.037, 2.667, -6.914], [-6.301, 5.338, -6.915], [-7.557, 6.231, -6.911], [-2.525, 2.668, -6.912], [-1.26, 5.34, -6.912], [-3.782, 1.78, -6.908], [-3.781, 4.446, -5.665], [-5.039, 0.002, -5.67], [-2.519, 0.005, -5.661], [-1.261, 0.888, -5.664], [-2.52, 3.567, -5.66], [-7.556, 3.562, -5.664], [-3.781, 0.884, -5.659], [-5.039, 3.562, -5.66], [-6.298, 0.884, -5.665], [-6.296, 4.446, -5.658], [-7.559, 0.0, -5.659], [-1.261, 4.448, -5.658], [-3.78, 1.779, -4.403], [-5.038, 6.233, -4.408], [-1.261, 1.781, -4.406], [-3.78, 5.341, -4.407], [-2.521, 2.67, -4.408], [-2.52, 6.23, -4.407], [-0.0, 2.668, -4.402], [-5.038, 2.67, -4.402], [-6.294, 1.781, -4.41], [-1.262, 5.34, -4.402], [-6.296, 5.341, -4.402], [-7.555, 6.229, -4.401], [0.0, 0.0, -3.147], [-1.259, 4.451, -3.147], [0.0, 3.561, -3.147], [-1.259, 0.89, -3.147], [-5.036, 0.0, -3.147], [-6.294, 4.451, -3.147], [-5.036, 3.561, -3.147], [-6.294, 0.89, -3.147], [-2.518, 0.0, -3.147], [-3.777, 4.451, -3.147], [-2.518, 3.561, -3.147], [-3.777, 0.89, -3.147], [-6.294, 1.78, -1.888], [0.0, 6.231, -1.888], [-6.294, 5.341, -1.888], [0.0, 2.67, -1.888], [-3.777, 1.78, -1.888], [-5.036, 6.231, -1.888], [-3.777, 5.341, -1.888], [-5.036, 2.67, -1.888], [-1.259, 1.78, -1.888], [-2.518, 6.231, -1.888], [-1.259, 5.341, -1.888], [-2.518, 2.67, -1.888], [-5.036, 3.561, -0.629], [-6.294, 0.89, -0.629], [-5.036, 0.0, -0.629], [-6.294, 4.451, -0.629], [-2.518, 3.561, -0.629], [-3.777, 0.89, -0.629], [-2.518, 0.0, -0.629], [-3.777, 4.451, -0.629], [0.0, 3.561, -0.629], [-1.259, 0.89, -0.629], [0.0, 0.0, -0.629], [-1.259, 4.451, -0.629], [-3.777, 5.341, 0.629], [-5.036, 2.67, 0.629], [-3.777, 1.78, 0.629], [-5.036, 6.231, 0.629], [-1.259, 5.341, 0.629], [-2.518, 2.67, 0.629], [-1.259, 1.78, 0.629], [-2.518, 6.231, 0.629], [-6.294, 5.341, 0.629], [-7.553, 2.67, 0.629], [-6.294, 1.78, 0.629], [-7.553, 6.231, 0.629], [-2.518, 0.0, 1.888], [-3.777, 4.451, 1.888], [-2.518, 3.561, 1.888], [-3.777, 0.89, 1.888], [0.0, 0.0, 1.888], [-1.259, 4.451, 1.888], [0.0, 3.561, 1.888], [-1.259, 0.89, 1.888], [-5.036, 0.0, 1.888], [-6.294, 4.451, 1.888], [-5.036, 3.561, 1.888], [-6.294, 0.89, 1.888], [-1.259, 1.78, 3.147], [-2.518, 6.231, 3.147], [-1.259, 5.341, 3.147], [-2.518, 2.67, 3.147], [-6.294, 1.78, 3.147], [-7.553, 6.231, 3.147], [-6.294, 5.341, 3.147], [-7.553, 2.67, 3.147], [-3.777, 1.78, 3.147], [-5.036, 6.231, 3.147], [-3.777, 5.341, 3.147], [-5.036, 2.67, 3.147], [-2.516, 0.004, 4.404], [-7.553, 3.563, 4.403], [-6.296, 0.893, 4.399], [-1.257, 4.449, 4.404], [-3.78, 4.447, 4.406], [-1.258, 0.887, 4.404], [-5.037, 3.559, 4.41], [-7.553, 0.002, 4.402], [-3.775, 0.892, 4.405], [-2.517, 3.562, 4.406], [-5.04, 0.005, 4.412], [-6.292, 4.448, 4.403], [-3.78, 5.347, 5.661], [-1.259, 5.345, 5.657], [-2.519, 6.228, 5.663], [-7.554, 6.225, 5.658], [-2.519, 2.665, 5.662], [-3.78, 1.784, 5.663], [-5.04, 6.231, 5.669], [-7.556, 2.67, 5.66], [-6.295, 1.788, 5.655], [-1.257, 1.784, 5.651], [-6.292, 5.344, 5.662], [-5.036, 2.667, 5.666], [-1.259, 0.879, 6.909], [-1.258, 4.435, 6.919], [-3.782, 4.436, 6.916], [-2.519, 0.019, 6.925], [-3.78, 0.879, 6.923], [-6.292, 0.879, 6.918], [-7.551, 3.574, 6.924], [-7.553, 0.017, 6.923], [-2.52, 3.571, 6.923], [-5.036, 0.015, 6.933], [-5.041, 3.576, 6.928], [-6.297, 4.437, 6.922], [-1.259, 5.376, 8.1], [-1.261, 1.809, 8.098], [-2.523, 6.192, 8.103], [-3.781, 5.365, 8.11], [-2.519, 2.636, 8.118], [-6.299, 1.805, 8.111], [0.002, 6.195, 8.111], [-3.779, 1.808, 8.118], [-7.554, 2.637, 8.123], [-6.294, 5.364, 8.123], [-5.038, 2.636, 8.126], [-5.038, 6.2, 8.135], [-3.77, 4.818, 9.36], [-1.257, 1.258, 9.346], [-6.297, 1.255, 9.352], [-3.774, 1.283, 9.373], [-1.246, 4.843, 9.392], [-2.503, 3.124, 9.395], [-6.302, 4.842, 9.391], [-0.013, 3.135, 9.397], [-5.051, 3.117, 9.401], [0.017, 6.696, 9.424], [-2.532, 6.683, 9.418], [-5.04, 6.677, 9.427], [-1.245, 6.17, 11.261], [-3.233, 4.343, 12.274], [-6.858, 0.941, 12.287], [-6.074, 5.286, 12.618], [-2.201, 1.637, 12.634], [-4.002, 7.105, 12.644], [-0.348, 3.649, 12.649], [-5.039, 2.639, 13.746], [-1.264, 6.2, 13.837], [-3.158, 0.866, 15.275], [-6.925, 4.418, 15.269], [-4.117, 5.274, 15.121], [-0.338, 1.711, 15.138], [-2.194, 3.57, 15.136], [-5.972, 7.134, 15.126], [-5.043, 2.643, 16.515], [-1.266, 6.203, 16.545], [-2.195, 1.717, 17.909], [-5.969, 5.274, 17.906], [-0.335, 3.569, 17.908], [-4.115, 7.133, 17.91], [-3.152, 4.424, 17.87], [-6.931, 0.86, 17.872], [-5.042, 2.644, 19.237], [-1.266, 6.204, 19.284], [-3.159, 0.868, 20.615], [-6.926, 4.418, 20.615], [-4.113, 5.278, 20.592], [-0.338, 1.713, 20.594], [-2.196, 3.574, 20.593], [-5.977, 7.131, 20.595], [-5.043, 2.645, 21.986], [-1.264, 6.207, 21.977]]}, "structure_relaxed_in_r2scan": {"lattice_angstrom": [[0.0, 7.121, 0.0], [-7.553, 0.0, 0.0], [0.485, -1.322, 40.611]], "species": ["Sn", "Sn", "Nb", "Nb", "Nb", "Nb", "Nb", "Nb", "Nb", "Nb", "Nb", "Sn", "Nb", "Sn", "F", "F", "F", "F", "F", "F", "F", "F", "F", "F", "F", "F", "C", "C", "C", "C", "C", "C", "C", "C", "C", "C", "C", "C", "C", "C", "C", "C", "C", "C", "C", "C", "C", "C", "C", "C", "C", "C", "C", "C", "C", "C", "C", "C", "C", "C", "C", "C", "C", "C", "C", "C", "C", "C", "C", "C", "C", "C", "C", "C", "C", "C", "C", "C", "C", "C", "C", "C", "C", "C", "C", "C", "C", "C", "C", "C", "C", "C", "C", "C", "C", "C", "C", "C", "C", "C", "C", "C", "C", "C", "C", "C", "C", "C", "C", "C", "C", "C", "C", "C", "C", "C", "C", "C", "C", "C", "C", "C", "C", "C", "C", "C", "C", "C", "C", "C", "C", "C", "C", "C", "C", "C", "C", "C", "C", "C", "C", "C", "C", "C", "C", "C", "C", "C", "C", "C", "C", "C", "C", "C", "C", "C", "C", "C", "C", "C", "C", "C", "C", "C", "C", "C", "C", "C", "C", "C", "C", "C", "C", "C", "C", "C", "C", "C", "C", "C", "C", "C", "C", "C", "C", "C", "C", "C", "C", "C", "C", "C", "C", "C", "C", "C", "C", "C", "C", "C", "C", "C", "C", "C", "C", "C", "F", "F", "F", "F", "F", "F", "F", "F", "F", "F", "F", "F", "Nb", "Sn", "Sn", "Nb", "Nb", "Nb", "Nb", "Nb", "Nb", "Sn", "Sn", "Nb", "Nb", "Nb", "Nb", "Nb", "Nb", "Nb", "Nb", "Nb", "Nb", "Sn", "Sn", "Nb", "Nb", "Sn", "Sn", "Nb", "Nb", "Nb", "Nb", "Nb", "Nb"], "cartesian_positions_angstrom": [[-3.642, 5.72, -16.968], [-7.419, 2.16, -16.968], [-0.85, 4.895, -16.84], [-4.627, 1.332, -16.84], [-2.659, 2.985, -16.826], [-6.435, 6.548, -16.833], [-1.756, 0.377, -15.388], [-5.53, 3.937, -15.391], [-2.718, 4.874, -14.386], [-6.496, 1.318, -14.384], [-4.571, 6.552, -14.381], [-3.648, 2.154, -14.055], [-0.799, 2.993, -14.385], [-7.421, 5.715, -14.062], [-0.006, 3.144, -10.632], [-5.05, 6.709, -10.634], [-6.28, 1.293, -10.63], [-3.777, 4.867, -10.626], [-2.521, 6.705, -10.632], [-1.25, 1.287, -10.623], [-5.03, 3.146, -10.63], [-2.512, 3.142, -10.624], [-1.26, 4.854, -10.622], [-7.566, 6.716, -10.625], [-6.299, 4.86, -10.622], [-3.776, 1.295, -10.619], [0.004, 2.642, -9.386], [-5.038, 6.211, -9.387], [-3.782, 5.369, -9.382], [-6.291, 1.804, -9.387], [-2.519, 6.201, -9.387], [-1.255, 1.804, -9.384], [-5.033, 2.643, -9.386], [-2.515, 2.642, -9.378], [-1.26, 5.364, -9.38], [-6.295, 5.372, -9.383], [-7.557, 6.205, -9.384], [-3.774, 1.805, -9.379], [-7.55, 3.572, -8.186], [-5.036, 0.014, -8.185], [-6.298, 0.878, -8.186], [-2.518, 0.008, -8.184], [-3.779, 4.439, -8.182], [-1.26, 0.877, -8.183], [-5.037, 3.571, -8.185], [-7.555, 0.01, -8.182], [-6.292, 4.441, -8.186], [-1.258, 4.437, -8.181], [-2.519, 3.573, -8.18], [-3.775, 0.877, -8.18], [-7.551, 2.671, -6.924], [-3.779, 5.341, -6.922], [-6.294, 1.778, -6.923], [-1.256, 1.78, -6.924], [-5.037, 6.235, -6.922], [-2.519, 6.229, -6.922], [-5.038, 2.672, -6.924], [-6.293, 5.34, -6.925], [-7.552, 6.23, -6.923], [-2.517, 2.669, -6.922], [-1.259, 5.339, -6.922], [-3.779, 1.782, -6.924], [-3.776, 4.452, -5.662], [-5.035, -0.0, -5.661], [-2.518, 0.002, -5.666], [-1.257, 0.89, -5.666], [-2.518, 3.559, -5.663], [-7.553, 3.561, -5.665], [-3.777, 0.894, -5.664], [-5.035, 3.56, -5.665], [-6.294, 0.89, -5.663], [-6.293, 4.453, -5.666], [-7.552, -0.002, -5.664], [-1.26, 4.451, -5.663], [-3.776, 1.781, -4.404], [-5.036, 6.23, -4.404], [-1.259, 1.778, -4.406], [-3.775, 5.342, -4.404], [-2.516, 2.67, -4.404], [-2.516, 6.234, -4.407], [-0.002, 2.671, -4.406], [-5.035, 2.671, -4.405], [-6.295, 1.782, -4.405], [-1.259, 5.341, -4.405], [-6.295, 5.34, -4.405], [-7.553, 6.231, -4.404], [0.0, 0.0, -3.147], [-1.259, 4.451, -3.147], [0.0, 3.561, -3.147], [-1.259, 0.89, -3.147], [-5.036, 0.0, -3.147], [-6.294, 4.451, -3.147], [-5.036, 3.561, -3.147], [-6.294, 0.89, -3.147], [-2.518, 0.0, -3.147], [-3.777, 4.451, -3.147], [-2.518, 3.561, -3.147], [-3.777, 0.89, -3.147], [-6.294, 1.78, -1.888], [0.0, 6.231, -1.888], [-6.294, 5.341, -1.888], [0.0, 2.67, -1.888], [-3.777, 1.78, -1.888], [-5.036, 6.231, -1.888], [-3.777, 5.341, -1.888], [-5.036, 2.67, -1.888], [-1.259, 1.78, -1.888], [-2.518, 6.231, -1.888], [-1.259, 5.341, -1.888], [-2.518, 2.67, -1.888], [-5.036, 3.561, -0.629], [-6.294, 0.89, -0.629], [-5.036, 0.0, -0.629], [-6.294, 4.451, -0.629], [-2.518, 3.561, -0.629], [-3.777, 0.89, -0.629], [-2.518, 0.0, -0.629], [-3.777, 4.451, -0.629], [0.0, 3.561, -0.629], [-1.259, 0.89, -0.629], [0.0, 0.0, -0.629], [-1.259, 4.451, -0.629], [-3.777, 5.341, 0.629], [-5.036, 2.67, 0.629], [-3.777, 1.78, 0.629], [-5.036, 6.231, 0.629], [-1.259, 5.341, 0.629], [-2.518, 2.67, 0.629], [-1.259, 1.78, 0.629], [-2.518, 6.231, 0.629], [-6.294, 5.341, 0.629], [-7.553, 2.67, 0.629], [-6.294, 1.78, 0.629], [-7.553, 6.231, 0.629], [-2.518, 0.0, 1.888], [-3.777, 4.451, 1.888], [-2.518, 3.561, 1.888], [-3.777, 0.89, 1.888], [0.0, 0.0, 1.888], [-1.259, 4.451, 1.888], [0.0, 3.561, 1.888], [-1.259, 0.89, 1.888], [-5.036, 0.0, 1.888], [-6.294, 4.451, 1.888], [-5.036, 3.561, 1.888], [-6.294, 0.89, 1.888], [-1.259, 1.78, 3.147], [-2.518, 6.231, 3.147], [-1.259, 5.341, 3.147], [-2.518, 2.67, 3.147], [-6.294, 1.78, 3.147], [-7.553, 6.231, 3.147], [-6.294, 5.341, 3.147], [-7.553, 2.67, 3.147], [-3.777, 1.78, 3.147], [-5.036, 6.231, 3.147], [-3.777, 5.341, 3.147], [-5.036, 2.67, 3.147], [-2.518, 0.006, 4.403], [-7.553, 3.559, 4.408], [-6.292, 0.89, 4.403], [-1.26, 4.447, 4.402], [-3.778, 4.45, 4.403], [-1.259, 0.897, 4.408], [-5.035, 3.557, 4.409], [-7.555, 0.004, 4.404], [-3.78, 0.893, 4.407], [-2.519, 3.557, 4.409], [-5.035, -0.004, 4.409], [-6.293, 4.448, 4.403], [-3.773, 5.339, 5.659], [-1.258, 5.34, 5.657], [-2.516, 6.231, 5.661], [-7.556, 6.232, 5.662], [-2.519, 2.667, 5.668], [-3.78, 1.777, 5.669], [-5.036, 6.225, 5.667], [-7.55, 2.673, 5.67], [-6.295, 1.776, 5.662], [-1.256, 1.782, 5.665], [-6.299, 5.339, 5.659], [-5.038, 2.67, 5.672], [-1.26, 0.879, 6.917], [-1.259, 4.446, 6.922], [-3.771, 4.443, 6.917], [-2.515, 0.008, 6.932], [-3.776, 0.87, 6.921], [-6.294, 0.879, 6.921], [-7.553, 3.578, 6.932], [-7.553, 0.014, 6.93], [-2.515, 3.573, 6.93], [-5.038, 0.008, 6.931], [-5.031, 3.58, 6.932], [-6.293, 4.442, 6.92], [-1.258, 5.367, 8.123], [-1.253, 1.806, 8.1], [-2.517, 6.192, 8.134], [-3.777, 5.363, 8.116], [-2.519, 2.629, 8.124], [-6.289, 1.803, 8.114], [0.0, 6.195, 8.131], [-3.78, 1.796, 8.113], [-7.548, 2.639, 8.128], [-6.29, 5.369, 8.115], [-5.032, 2.643, 8.137], [-5.032, 6.205, 8.142], [-3.785, 4.817, 9.338], [-1.245, 1.242, 9.32], [-6.284, 1.25, 9.332], [-3.774, 1.242, 9.332], [-1.246, 4.827, 9.369], [-2.53, 3.093, 9.389], [-6.274, 4.834, 9.343], [-0.004, 3.097, 9.396], [-5.028, 3.107, 9.398], [-0.008, 6.631, 9.43], [-2.528, 6.636, 9.434], [-5.031, 6.666, 9.41], [-1.237, 6.146, 11.748], [-3.197, 4.363, 12.841], [-6.905, 0.904, 12.844], [-5.98, 5.27, 13.191], [-2.16, 1.574, 13.108], [-4.121, 7.129, 13.185], [-0.394, 3.682, 13.113], [-5.031, 2.624, 14.154], [-1.278, 6.194, 14.327], [-3.172, 0.857, 15.759], [-6.923, 4.401, 15.754], [-4.143, 5.243, 15.648], [-0.379, 1.709, 15.651], [-2.17, 3.55, 15.629], [-5.954, 7.141, 15.625], [-5.05, 2.624, 17.011], [-1.272, 6.188, 17.029], [-2.163, 1.69, 18.376], [-5.927, 5.243, 18.377], [-0.378, 3.558, 18.369], [-4.167, 7.126, 18.378], [-3.156, 4.403, 18.331], [-6.938, 0.844, 18.333], [-5.047, 2.623, 19.706], [-1.272, 6.184, 19.715], [-3.157, 0.843, 21.082], [-6.934, 4.404, 21.078], [-4.149, 5.245, 21.037], [-0.375, 1.686, 21.03], [-2.163, 3.561, 21.024], [-5.94, 7.124, 21.032], [-5.048, 2.621, 22.401], [-1.269, 6.181, 22.401]]}}, {"contact_face": "(100)", "contact_strains_percent": [0.7, -5.1], "area_angstrom2": 53.8, "formula": "C180F24Nb40Sn14", "electron_barrier_eV": 0.52, "hole_barrier_eV": 4.78, "interface_energy_J_per_m2": -2.97, "k_mesh": [6, 4, 1], "largest_force_eV_per_angstrom": 0.132, "relaxation_settled": false, "thickest_mixed_layer_angstrom": 0.0, "contact_atoms": 54, "contact_atoms_over_3.6_angstrom_from_the_semiconductors": 54, "structure_from_the_learned_potential": {"lattice_angstrom": [[5.035, 0.0, 0.0], [0.0, 10.682, 0.0], [1.606, -0.037, 41.324]], "species": ["Nb", "Sn", "Nb", "Sn", "Nb", "Nb", "Nb", "Nb", "Nb", "Nb", "Nb", "Sn", "Nb", "Sn", "F", "F", "F", "F", "F", "F", "F", "F", "F", "F", "F", "F", "C", "C", "C", "C", "C", "C", "C", "C", "C", "C", "C", "C", "C", "C", "C", "C", "C", "C", "C", "C", "C", "C", "C", "C", "C", "C", "C", "C", "C", "C", "C", "C", "C", "C", "C", "C", "C", "C", "C", "C", "C", "C", "C", "C", "C", "C", "C", "C", "C", "C", "C", "C", "C", "C", "C", "C", "C", "C", "C", "C", "C", "C", "C", "C", "C", "C", "C", "C", "C", "C", "C", "C", "C", "C", "C", "C", "C", "C", "C", "C", "C", "C", "C", "C", "C", "C", "C", "C", "C", "C", "C", "C", "C", "C", "C", "C", "C", "C", "C", "C", "C", "C", "C", "C", "C", "C", "C", "C", "C", "C", "C", "C", "C", "C", "C", "C", "C", "C", "C", "C", "C", "C", "C", "C", "C", "C", "C", "C", "C", "C", "C", "C", "C", "C", "C", "C", "C", "C", "C", "C", "C", "C", "C", "C", "C", "C", "C", "C", "C", "C", "C", "C", "C", "C", "C", "C", "C", "C", "C", "C", "C", "C", "C", "C", "C", "C", "C", "C", "C", "C", "C", "C", "C", "C", "C", "C", "C", "C", "C", "C", "F", "F", "F", "F", "F", "F", "F", "F", "F", "F", "F", "F", "Nb", "Sn", "Sn", "Nb", "Nb", "Nb", "Nb", "Nb", "Nb", "Nb", "Sn", "Nb", "Nb", "Sn", "Nb", "Nb", "Nb", "Nb", "Nb", "Nb", "Sn", "Sn", "Nb", "Nb", "Sn", "Sn", "Nb", "Nb", "Nb", "Nb", "Nb", "Nb", "Nb", "Nb", "Nb", "Nb", "Sn", "Sn", "Nb", "Nb"], "cartesian_positions_angstrom": [[1.157, 6.684, -14.631], [4.949, 4.011, -14.688], [3.696, 1.347, -14.607], [4.949, 9.36, -14.647], [3.698, 6.683, -14.616], [1.169, 1.348, -14.602], [2.43, 4.017, -13.179], [2.43, 9.366, -13.148], [4.924, 5.252, -12.057], [4.957, 2.816, -12.0], [4.922, 8.122, -11.977], [2.407, 6.694, -11.988], [4.958, 10.594, -11.968], [2.441, 1.354, -11.953], [-0.004, 3.125, -9.477], [5.021, 10.276, -9.462], [3.795, 4.968, -9.393], [2.515, 3.136, -9.43], [1.246, 4.959, -9.383], [5.037, 6.695, -9.422], [3.778, 8.528, -9.364], [2.528, 10.244, -9.395], [2.511, 6.663, -9.348], [1.266, 8.54, -9.354], [3.781, 1.44, -9.314], [1.278, 1.442, -9.312], [-0.0, 3.582, -8.148], [3.778, 4.421, -8.138], [2.518, 3.593, -8.145], [1.258, 4.416, -8.136], [5.035, 0.042, -8.126], [2.515, 0.03, -8.109], [0.003, 7.155, -8.118], [2.519, 7.168, -8.092], [1.261, 7.998, -8.097], [3.774, 0.863, -8.087], [3.779, 7.992, -8.104], [1.259, 0.866, -8.091], [-0.0, 2.652, -6.932], [1.261, 5.348, -6.931], [3.776, 5.35, -6.924], [5.036, 9.775, -6.929], [2.518, 6.215, -6.921], [2.515, 2.662, -6.929], [3.778, 8.915, -6.915], [3.774, 1.79, -6.907], [2.517, 9.773, -6.92], [-0.0, 6.207, -6.928], [1.258, 8.918, -6.904], [1.26, 1.789, -6.91], [-0.0, 3.565, -5.672], [1.259, 4.455, -5.667], [3.779, 8.007, -5.661], [2.518, 3.568, -5.67], [-0.005, 0.006, -5.662], [3.775, 0.895, -5.656], [2.514, 7.116, -5.657], [5.042, 7.117, -5.665], [1.258, 8.009, -5.658], [3.776, 4.447, -5.667], [1.259, 0.891, -5.657], [2.518, 0.0, -5.662], [5.028, 2.667, -4.414], [2.515, 2.669, -4.415], [3.78, 5.348, -4.413], [3.779, 8.904, -4.4], [1.263, 5.344, -4.408], [0.002, 9.791, -4.406], [1.254, 1.787, -4.406], [1.26, 8.904, -4.407], [2.52, 6.23, -4.4], [2.518, 9.787, -4.408], [5.042, 6.231, -4.408], [3.773, 1.782, -4.406], [0.0, 7.121, -3.147], [3.777, 4.451, -3.147], [0.0, 0.0, -3.147], [3.777, 8.011, -3.147], [0.0, 3.561, -3.147], [3.777, 0.89, -3.147], [2.518, 7.121, -3.147], [1.259, 4.451, -3.147], [2.518, 0.0, -3.147], [1.259, 8.011, -3.147], [2.518, 3.561, -3.147], [1.259, 0.89, -3.147], [1.259, 8.902, -1.888], [0.0, 6.231, -1.888], [1.259, 1.78, -1.888], [0.0, 9.792, -1.888], [1.259, 5.341, -1.888], [0.0, 2.67, -1.888], [3.777, 8.902, -1.888], [2.518, 6.231, -1.888], [3.777, 1.78, -1.888], [2.518, 9.792, -1.888], [3.777, 5.341, -1.888], [2.518, 2.67, -1.888], [2.518, 0.0, -0.629], [1.259, 8.011, -0.629], [2.518, 3.561, -0.629], [1.259, 0.89, -0.629], [2.518, 7.121, -0.629], [1.259, 4.451, -0.629], [0.0, 0.0, -0.629], [3.777, 8.011, -0.629], [0.0, 3.561, -0.629], [3.777, 0.89, -0.629], [0.0, 7.121, -0.629], [3.777, 4.451, -0.629], [3.777, 1.78, 0.629], [2.518, 9.792, 0.629], [3.777, 5.341, 0.629], [2.518, 2.67, 0.629], [3.777, 8.902, 0.629], [2.518, 6.231, 0.629], [1.259, 1.78, 0.629], [0.0, 9.792, 0.629], [1.259, 5.341, 0.629], [0.0, 2.67, 0.629], [1.259, 8.902, 0.629], [0.0, 6.231, 0.629], [0.0, 3.561, 1.888], [3.777, 0.89, 1.888], [0.0, 7.121, 1.888], [3.777, 4.451, 1.888], [0.0, 0.0, 1.888], [3.777, 8.011, 1.888], [2.518, 3.561, 1.888], [1.259, 0.89, 1.888], [2.518, 7.121, 1.888], [1.259, 4.451, 1.888], [2.518, 0.0, 1.888], [1.259, 8.011, 1.888], [1.259, 5.341, 3.147], [0.0, 2.67, 3.147], [1.259, 8.902, 3.147], [0.0, 6.231, 3.147], [1.259, 1.78, 3.147], [0.0, 9.792, 3.147], [3.777, 5.341, 3.147], [2.518, 2.67, 3.147], [3.777, 8.902, 3.147], [2.518, 6.231, 3.147], [3.777, 1.78, 3.147], [2.518, 9.792, 3.147], [2.518, -0.002, 4.406], [5.036, -0.001, 4.403], [1.261, 0.888, 4.405], [2.52, 3.56, 4.41], [3.779, 8.01, 4.408], [2.519, 7.124, 4.408], [3.78, 4.45, 4.407], [-0.0, 7.121, 4.405], [1.257, 8.007, 4.406], [1.259, 4.45, 4.408], [5.037, 3.561, 4.403], [3.775, 0.886, 4.406], [3.778, 5.345, 5.661], [1.26, 8.904, 5.661], [-0.001, 9.788, 5.659], [1.257, 1.783, 5.664], [2.517, 9.787, 5.657], [2.517, 6.231, 5.663], [3.78, 1.779, 5.66], [0.001, 6.231, 5.66], [3.773, 8.903, 5.662], [2.521, 2.665, 5.667], [5.033, 2.673, 5.66], [1.258, 5.341, 5.668], [2.516, 7.119, 6.906], [1.26, 8.007, 6.915], [3.774, 0.891, 6.91], [-0.001, 7.123, 6.906], [1.258, 0.889, 6.911], [-0.001, 0.002, 6.909], [3.773, 8.009, 6.912], [3.776, 4.454, 6.923], [2.514, 0.002, 6.909], [2.518, 3.56, 6.926], [1.258, 4.444, 6.926], [5.033, 3.563, 6.918], [2.516, 6.224, 8.161], [0.002, 6.221, 8.159], [0.003, 9.782, 8.161], [3.771, 1.799, 8.172], [2.511, 9.774, 8.165], [3.774, 8.918, 8.171], [1.258, 1.796, 8.175], [1.258, 8.924, 8.175], [2.514, 2.659, 8.185], [0.0, 2.658, 8.176], [3.776, 5.358, 8.188], [1.259, 5.358, 8.189], [0.004, 7.154, 9.338], [3.772, 0.842, 9.347], [2.52, 7.151, 9.338], [1.262, 0.855, 9.366], [5.035, 0.021, 9.348], [1.265, 7.979, 9.368], [2.514, 0.017, 9.355], [3.778, 7.981, 9.362], [5.037, 3.582, 9.386], [2.513, 3.581, 9.396], [3.777, 4.416, 9.398], [1.261, 4.426, 9.406], [0.003, 6.558, 10.553], [3.772, 1.342, 10.61], [2.518, 6.589, 10.571], [5.037, 10.168, 10.605], [1.254, 1.322, 10.663], [3.757, 8.444, 10.647], [5.039, 3.027, 10.633], [2.523, 10.155, 10.623], [3.78, 4.871, 10.693], [2.511, 3.054, 10.666], [1.287, 8.424, 10.714], [1.262, 4.88, 10.746], [1.476, 8.082, 13.2], [4.058, 1.304, 13.224], [3.994, 6.642, 13.184], [1.545, 10.552, 13.213], [1.479, 5.179, 13.248], [1.542, 2.743, 13.302], [4.038, 9.309, 14.385], [4.04, 3.983, 14.422], [0.257, 6.643, 15.838], [2.769, 1.31, 15.867], [1.519, 9.319, 15.887], [0.274, 1.31, 15.878], [2.767, 6.646, 15.86], [1.521, 3.982, 15.933], [4.038, 3.975, 17.24], [4.037, 9.318, 17.218], [1.519, 2.68, 18.582], [1.519, 8.026, 18.566], [1.517, 5.28, 18.578], [1.518, 10.613, 18.57], [4.037, 1.303, 18.58], [4.037, 6.651, 18.568], [4.036, 3.98, 19.878], [4.036, 9.317, 19.874], [1.519, 3.979, 21.283], [1.52, 9.319, 21.283], [0.256, 1.306, 21.288], [0.254, 6.65, 21.282], [2.784, 1.307, 21.289], [2.783, 6.651, 21.282], [4.036, 3.978, 22.688], [4.036, 9.323, 22.692], [1.52, 2.681, 23.988], [1.519, 8.03, 23.997], [1.518, 5.282, 23.986], [1.518, 10.617, 24.0], [4.037, 1.306, 24.001], [4.037, 6.654, 23.992], [4.036, 3.982, 25.327], [4.037, 9.322, 25.349]]}, "structure_relaxed_in_r2scan": {"lattice_angstrom": [[5.035, 0.0, 0.0], [0.0, 10.682, 0.0], [1.628, -0.051, 42.893]], "species": ["Nb", "Sn", "Nb", "Sn", "Nb", "Nb", "Nb", "Nb", "Nb", "Nb", "Nb", "Sn", "Nb", "Sn", "F", "F", "F", "F", "F", "F", "F", "F", "F", "F", "F", "F", "C", "C", "C", "C", "C", "C", "C", "C", "C", "C", "C", "C", "C", "C", "C", "C", "C", "C", "C", "C", "C", "C", "C", "C", "C", "C", "C", "C", "C", "C", "C", "C", "C", "C", "C", "C", "C", "C", "C", "C", "C", "C", "C", "C", "C", "C", "C", "C", "C", "C", "C", "C", "C", "C", "C", "C", "C", "C", "C", "C", "C", "C", "C", "C", "C", "C", "C", "C", "C", "C", "C", "C", "C", "C", "C", "C", "C", "C", "C", "C", "C", "C", "C", "C", "C", "C", "C", "C", "C", "C", "C", "C", "C", "C", "C", "C", "C", "C", "C", "C", "C", "C", "C", "C", "C", "C", "C", "C", "C", "C", "C", "C", "C", "C", "C", "C", "C", "C", "C", "C", "C", "C", "C", "C", "C", "C", "C", "C", "C", "C", "C", "C", "C", "C", "C", "C", "C", "C", "C", "C", "C", "C", "C", "C", "C", "C", "C", "C", "C", "C", "C", "C", "C", "C", "C", "C", "C", "C", "C", "C", "C", "C", "C", "C", "C", "C", "C", "C", "C", "C", "C", "C", "C", "C", "C", "C", "C", "C", "C", "C", "F", "F", "F", "F", "F", "F", "F", "F", "F", "F", "F", "F", "Nb", "Sn", "Sn", "Nb", "Nb", "Nb", "Nb", "Nb", "Nb", "Nb", "Sn", "Nb", "Nb", "Sn", "Nb", "Nb", "Nb", "Nb", "Nb", "Nb", "Sn", "Sn", "Nb", "Nb", "Sn", "Sn", "Nb", "Nb", "Nb", "Nb", "Nb", "Nb", "Nb", "Nb", "Nb", "Nb", "Sn", "Sn", "Nb", "Nb"], "cartesian_positions_angstrom": [[1.15, 6.703, -15.519], [4.918, 4.032, -15.626], [3.65, 1.361, -15.516], [4.918, 9.373, -15.628], [3.652, 6.703, -15.523], [1.151, 1.361, -15.518], [2.4, 4.032, -14.057], [2.4, 9.375, -14.055], [4.922, 5.28, -13.021], [4.916, 2.784, -13.018], [4.922, 8.134, -13.014], [2.405, 6.703, -12.768], [4.916, 10.617, -13.018], [2.398, 1.363, -12.748], [0.002, 3.085, -9.37], [5.034, 10.209, -9.37], [3.777, 4.934, -9.365], [2.516, 3.09, -9.372], [1.256, 4.935, -9.365], [5.039, 6.644, -9.37], [3.778, 8.494, -9.361], [2.514, 10.211, -9.37], [2.519, 6.646, -9.361], [1.263, 8.494, -9.362], [3.777, 1.374, -9.362], [1.259, 1.377, -9.362], [-0.0, 3.588, -8.124], [3.776, 4.425, -8.123], [2.517, 3.589, -8.126], [1.258, 4.424, -8.123], [5.035, 0.029, -8.123], [2.517, 0.028, -8.123], [0.001, 7.148, -8.123], [2.519, 7.15, -8.118], [1.26, 7.985, -8.119], [3.776, 0.864, -8.12], [3.778, 7.984, -8.119], [1.259, 0.864, -8.121], [0.0, 2.657, -6.924], [1.259, 5.352, -6.922], [3.776, 5.352, -6.922], [5.035, 9.778, -6.924], [2.518, 6.218, -6.922], [2.517, 2.658, -6.925], [3.776, 8.913, -6.921], [3.776, 1.793, -6.922], [2.518, 9.778, -6.923], [-0.0, 6.217, -6.923], [1.259, 8.913, -6.921], [1.26, 1.792, -6.922], [0.0, 3.56, -5.666], [1.258, 4.45, -5.665], [3.776, 8.011, -5.663], [2.518, 3.561, -5.666], [-0.0, 0.0, -5.666], [3.776, 0.89, -5.665], [2.517, 7.121, -5.664], [5.035, 7.121, -5.664], [1.258, 8.011, -5.663], [3.777, 4.45, -5.665], [1.259, 0.89, -5.664], [2.518, 0.0, -5.666], [5.035, 2.67, -4.406], [2.517, 2.671, -4.407], [3.777, 5.341, -4.406], [3.776, 8.902, -4.406], [1.259, 5.34, -4.406], [-0.0, 9.792, -4.407], [1.259, 1.78, -4.406], [1.258, 8.902, -4.406], [2.518, 6.231, -4.405], [2.518, 9.792, -4.407], [5.036, 6.231, -4.406], [3.776, 1.78, -4.406], [0.0, 7.121, -3.147], [3.777, 4.451, -3.147], [0.0, 0.0, -3.147], [3.777, 8.011, -3.147], [0.0, 3.561, -3.147], [3.777, 0.89, -3.147], [2.518, 7.121, -3.147], [1.259, 4.451, -3.147], [2.518, 0.0, -3.147], [1.259, 8.011, -3.147], [2.518, 3.561, -3.147], [1.259, 0.89, -3.147], [1.259, 8.902, -1.888], [0.0, 6.231, -1.888], [1.259, 1.78, -1.888], [0.0, 9.792, -1.888], [1.259, 5.341, -1.888], [0.0, 2.67, -1.888], [3.777, 8.902, -1.888], [2.518, 6.231, -1.888], [3.777, 1.78, -1.888], [2.518, 9.792, -1.888], [3.777, 5.341, -1.888], [2.518, 2.67, -1.888], [2.518, 0.0, -0.629], [1.259, 8.011, -0.629], [2.518, 3.561, -0.629], [1.259, 0.89, -0.629], [2.518, 7.121, -0.629], [1.259, 4.451, -0.629], [0.0, 0.0, -0.629], [3.777, 8.011, -0.629], [0.0, 3.561, -0.629], [3.777, 0.89, -0.629], [0.0, 7.121, -0.629], [3.777, 4.451, -0.629], [3.777, 1.78, 0.629], [2.518, 9.792, 0.629], [3.777, 5.341, 0.629], [2.518, 2.67, 0.629], [3.777, 8.902, 0.629], [2.518, 6.231, 0.629], [1.259, 1.78, 0.629], [0.0, 9.792, 0.629], [1.259, 5.341, 0.629], [0.0, 2.67, 0.629], [1.259, 8.902, 0.629], [0.0, 6.231, 0.629], [0.0, 3.561, 1.888], [3.777, 0.89, 1.888], [0.0, 7.121, 1.888], [3.777, 4.451, 1.888], [0.0, 0.0, 1.888], [3.777, 8.011, 1.888], [2.518, 3.561, 1.888], [1.259, 0.89, 1.888], [2.518, 7.121, 1.888], [1.259, 4.451, 1.888], [2.518, 0.0, 1.888], [1.259, 8.011, 1.888], [1.259, 5.341, 3.147], [0.0, 2.67, 3.147], [1.259, 8.902, 3.147], [0.0, 6.231, 3.147], [1.259, 1.78, 3.147], [0.0, 9.792, 3.147], [3.777, 5.341, 3.147], [2.518, 2.67, 3.147], [3.777, 8.902, 3.147], [2.518, 6.231, 3.147], [3.777, 1.78, 3.147], [2.518, 9.792, 3.147], [2.517, -0.001, 4.405], [5.036, -0.001, 4.405], [1.259, 0.89, 4.405], [2.518, 3.56, 4.405], [3.777, 8.012, 4.405], [2.518, 7.12, 4.405], [3.777, 4.451, 4.405], [-0.0, 7.121, 4.404], [1.259, 8.011, 4.405], [1.259, 4.452, 4.406], [5.036, 3.561, 4.404], [3.776, 0.889, 4.404], [3.778, 5.34, 5.664], [1.258, 8.9, 5.664], [0.0, 9.792, 5.663], [1.258, 1.781, 5.664], [2.517, 9.791, 5.663], [2.518, 6.23, 5.663], [3.778, 1.778, 5.662], [0.0, 6.232, 5.662], [3.776, 8.901, 5.664], [2.519, 2.67, 5.663], [5.035, 2.672, 5.662], [1.259, 5.34, 5.665], [2.518, 7.119, 6.92], [1.259, 8.01, 6.923], [3.776, 0.89, 6.92], [0.0, 7.12, 6.92], [1.259, 0.89, 6.921], [-0.0, -0.0, 6.919], [3.776, 8.01, 6.922], [3.776, 4.449, 6.923], [2.517, -0.0, 6.92], [2.518, 3.559, 6.921], [1.259, 4.45, 6.924], [5.036, 3.56, 6.921], [2.518, 6.219, 8.178], [0.0, 6.22, 8.176], [0.0, 9.78, 8.175], [3.776, 1.792, 8.179], [2.517, 9.778, 8.175], [3.777, 8.915, 8.18], [1.258, 1.794, 8.182], [1.258, 8.914, 8.182], [2.518, 2.658, 8.177], [-0.001, 2.658, 8.177], [3.778, 5.354, 8.182], [1.259, 5.354, 8.184], [-0.0, 7.147, 9.37], [3.776, 0.858, 9.375], [2.519, 7.147, 9.371], [1.259, 0.859, 9.381], [5.036, 0.023, 9.372], [1.259, 7.981, 9.383], [2.518, 0.023, 9.37], [3.777, 7.983, 9.38], [5.036, 3.585, 9.375], [2.518, 3.585, 9.375], [3.777, 4.421, 9.384], [1.259, 4.422, 9.386], [0.002, 6.612, 10.601], [3.779, 1.351, 10.626], [2.517, 6.619, 10.607], [5.032, 10.178, 10.607], [1.258, 1.342, 10.64], [3.778, 8.467, 10.635], [5.035, 3.06, 10.61], [2.52, 10.178, 10.607], [3.78, 4.906, 10.639], [2.514, 3.061, 10.612], [1.258, 8.466, 10.644], [1.258, 4.907, 10.646], [1.517, 8.077, 14.007], [4.028, 1.31, 13.811], [4.035, 6.649, 13.793], [1.511, 10.563, 14.005], [1.517, 5.228, 14.012], [1.51, 2.729, 14.023], [4.03, 9.32, 15.054], [4.029, 3.981, 15.059], [0.246, 6.653, 16.529], [2.777, 1.31, 16.533], [1.512, 9.322, 16.617], [0.247, 1.309, 16.533], [2.778, 6.652, 16.524], [1.511, 3.982, 16.62], [4.029, 3.982, 17.93], [4.03, 9.324, 17.93], [1.511, 2.69, 19.246], [1.512, 8.031, 19.243], [1.512, 5.273, 19.243], [1.511, 10.614, 19.243], [4.029, 1.312, 19.231], [4.029, 6.653, 19.23], [4.029, 3.982, 20.54], [4.029, 9.323, 20.541], [1.511, 3.982, 21.942], [1.511, 9.323, 21.941], [0.246, 1.312, 21.944], [0.247, 6.652, 21.944], [2.775, 1.312, 21.944], [2.776, 6.652, 21.943], [4.029, 3.981, 23.345], [4.029, 9.322, 23.343], [1.51, 2.691, 24.639], [1.51, 8.03, 24.637], [1.51, 5.272, 24.639], [1.51, 10.614, 24.638], [4.028, 1.311, 24.664], [4.028, 6.652, 24.664], [4.028, 3.981, 25.961], [4.028, 9.322, 25.959]]}}, {"contact_face": "(110)", "contact_strains_percent": [-5.1, -5.1], "area_angstrom2": 35.9, "formula": "C112F16Nb20Sn8", "electron_barrier_eV": 0.2, "hole_barrier_eV": 5.09, "interface_energy_J_per_m2": -3.05, "k_mesh": [6, 4, 1], "largest_force_eV_per_angstrom": 0.212, "relaxation_settled": true, "thickest_mixed_layer_angstrom": 0.0, "contact_atoms": 28, "contact_atoms_over_3.6_angstrom_from_the_semiconductors": 28, "structure_from_the_learned_potential": {"lattice_angstrom": [[5.035, 0.0, 0.0], [0.0, 7.121, 0.0], [1.237, -1.758, 36.425]], "species": ["Nb", "Nb", "Nb", "Nb", "Sn", "Sn", "Nb", "F", "F", "F", "F", "F", "F", "F", "F", "C", "C", "C", "C", "C", "C", "C", "C", "C", "C", "C", "C", "C", "C", "C", "C", "C", "C", "C", "C", "C", "C", "C", "C", "C", "C", "C", "C", "C", "C", "C", "C", "C", "C", "C", "C", "C", "C", "C", "C", "C", "C", "C", "C", "C", "C", "C", "C", "C", "C", "C", "C", "C", "C", "C", "C", "C", "C", "C", "C", "C", "C", "C", "C", "C", "C", "C", "C", "C", "C", "C", "C", "C", "C", "C", "C", "C", "C", "C", "C", "C", "C", "C", "C", "C", "C", "C", "C", "C", "C", "C", "C", "C", "C", "C", "C", "C", "C", "C", "C", "C", "C", "C", "C", "C", "C", "C", "C", "C", "C", "C", "C", "F", "F", "F", "F", "F", "F", "F", "F", "Nb", "Sn", "Sn", "Nb", "Nb", "Nb", "Nb", "Nb", "Nb", "Sn", "Sn", "Nb", "Nb", "Nb", "Nb", "Nb", "Nb", "Sn", "Sn", "Nb", "Nb"], "cartesian_positions_angstrom": [[1.28, 1.384, -14.266], [3.767, 1.38, -14.266], [5.049, 3.958, -13.36], [2.523, 5.899, -13.293], [2.532, 3.249, -12.205], [5.038, 6.703, -12.146], [2.521, 0.622, -11.38], [1.247, 1.282, -9.474], [3.795, 1.278, -9.478], [1.269, 4.848, -9.423], [3.769, 4.853, -9.419], [2.514, 6.572, -9.378], [0.007, 6.544, -9.303], [5.028, 2.994, -9.313], [2.52, 2.979, -9.296], [1.262, 0.847, -8.134], [3.777, 0.85, -8.138], [1.261, 4.409, -8.126], [2.523, 0.022, -8.108], [3.78, 4.41, -8.125], [5.036, 0.019, -8.091], [0.0, 3.576, -8.097], [2.521, 3.576, -8.082], [1.262, 1.796, -6.924], [1.259, 5.349, -6.927], [3.779, 5.354, -6.928], [3.782, 1.791, -6.931], [2.516, 6.208, -6.913], [0.004, 6.22, -6.901], [0.003, 2.656, -6.909], [2.524, 2.656, -6.904], [1.263, 0.886, -5.662], [1.263, 4.448, -5.656], [2.518, -0.001, -5.662], [5.038, 0.0, -5.658], [3.778, 0.882, -5.666], [3.779, 4.448, -5.658], [2.518, 3.55, -5.649], [0.004, 3.554, -5.651], [5.038, 6.24, -4.402], [2.52, 2.66, -4.397], [2.516, 6.238, -4.401], [1.258, 1.776, -4.401], [1.259, 5.343, -4.403], [5.035, 2.663, -4.398], [3.778, 1.772, -4.406], [3.776, 5.346, -4.405], [0.0, 0.0, -3.147], [3.777, 4.451, -3.147], [0.0, 3.561, -3.147], [3.777, 0.89, -3.147], [2.518, 0.0, -3.147], [1.259, 4.451, -3.147], [2.518, 3.561, -3.147], [1.259, 0.89, -3.147], [1.259, 1.78, -1.888], [0.0, 6.231, -1.888], [1.259, 5.341, -1.888], [0.0, 2.67, -1.888], [3.777, 1.78, -1.888], [2.518, 6.231, -1.888], [3.777, 5.341, -1.888], [2.518, 2.67, -1.888], [2.518, 3.561, -0.629], [1.259, 0.89, -0.629], [2.518, 0.0, -0.629], [1.259, 4.451, -0.629], [0.0, 3.561, -0.629], [3.777, 0.89, -0.629], [0.0, 0.0, -0.629], [3.777, 4.451, -0.629], [3.777, 5.341, 0.629], [2.518, 2.67, 0.629], [3.777, 1.78, 0.629], [2.518, 6.231, 0.629], [1.259, 5.341, 0.629], [0.0, 2.67, 0.629], [1.259, 1.78, 0.629], [0.0, 6.231, 0.629], [0.0, 0.0, 1.888], [3.777, 4.451, 1.888], [0.0, 3.561, 1.888], [3.777, 0.89, 1.888], [2.518, 0.0, 1.888], [1.259, 4.451, 1.888], [2.518, 3.561, 1.888], [1.259, 0.89, 1.888], [1.259, 1.78, 3.147], [0.0, 6.231, 3.147], [1.259, 5.341, 3.147], [0.0, 2.67, 3.147], [3.777, 1.78, 3.147], [2.518, 6.231, 3.147], [3.777, 5.341, 3.147], [2.518, 2.67, 3.147], [3.774, 0.886, 4.4], [3.773, 4.457, 4.397], [1.253, 0.892, 4.406], [1.262, 4.455, 4.398], [5.038, 3.569, 4.404], [2.513, -0.0, 4.4], [2.515, 3.565, 4.405], [5.03, -0.001, 4.4], [1.258, 1.781, 5.652], [1.258, 5.342, 5.658], [3.771, 1.778, 5.655], [2.516, 2.67, 5.656], [5.034, 6.224, 5.658], [3.775, 5.336, 5.656], [5.033, 2.669, 5.662], [2.518, 6.23, 5.664], [1.266, 0.883, 6.903], [3.782, 0.878, 6.91], [3.782, 4.446, 6.91], [1.26, 4.438, 6.919], [5.042, 0.014, 6.925], [5.038, 3.578, 6.93], [2.523, 3.578, 6.929], [2.522, 0.016, 6.931], [1.261, 1.8, 8.076], [3.783, 1.804, 8.095], [3.781, 5.366, 8.103], [1.267, 5.365, 8.118], [2.519, 2.63, 8.121], [0.007, 2.631, 8.121], [2.523, 6.193, 8.138], [0.009, 6.193, 8.134], [1.262, 1.21, 9.298], [3.785, 1.221, 9.316], [3.785, 4.774, 9.322], [1.267, 4.8, 9.391], [2.509, 3.077, 9.415], [0.021, 3.073, 9.42], [2.534, 6.631, 9.479], [5.027, 6.629, 9.476], [1.252, 5.975, 11.383], [3.765, 4.945, 12.15], [1.247, 1.486, 12.205], [1.246, 4.134, 13.299], [3.765, 2.203, 13.364], [2.486, 6.744, 14.267], [-0.002, 6.747, 14.27], [1.242, 2.262, 15.18], [3.76, 4.042, 15.145], [3.759, 1.375, 16.26], [1.244, 4.946, 16.233], [1.241, 0.514, 17.284], [3.76, 5.79, 17.274], [5.019, 3.165, 18.215], [2.501, 3.165, 18.216], [1.242, 5.789, 19.158], [3.757, 0.516, 19.147], [3.761, 4.947, 20.193], [1.241, 1.377, 20.168], [1.242, 4.045, 21.289], [3.76, 2.265, 21.252]]}, "structure_relaxed_in_r2scan": {"lattice_angstrom": [[5.035, 0.0, 0.0], [0.0, 7.121, 0.0], [1.197, -1.718, 37.697]], "species": ["Nb", "Nb", "Nb", "Nb", "Sn", "Sn", "Nb", "F", "F", "F", "F", "F", "F", "F", "F", "C", "C", "C", "C", "C", "C", "C", "C", "C", "C", "C", "C", "C", "C", "C", "C", "C", "C", "C", "C", "C", "C", "C", "C", "C", "C", "C", "C", "C", "C", "C", "C", "C", "C", "C", "C", "C", "C", "C", "C", "C", "C", "C", "C", "C", "C", "C", "C", "C", "C", "C", "C", "C", "C", "C", "C", "C", "C", "C", "C", "C", "C", "C", "C", "C", "C", "C", "C", "C", "C", "C", "C", "C", "C", "C", "C", "C", "C", "C", "C", "C", "C", "C", "C", "C", "C", "C", "C", "C", "C", "C", "C", "C", "C", "C", "C", "C", "C", "C", "C", "C", "C", "C", "C", "C", "C", "C", "C", "C", "C", "C", "C", "F", "F", "F", "F", "F", "F", "F", "F", "Nb", "Sn", "Sn", "Nb", "Nb", "Nb", "Nb", "Nb", "Nb", "Sn", "Sn", "Nb", "Nb", "Nb", "Nb", "Nb", "Nb", "Sn", "Sn", "Nb", "Nb"], "cartesian_positions_angstrom": [[1.326, 1.313, -14.878], [3.825, 1.312, -14.875], [5.089, 3.836, -14.11], [2.575, 5.844, -14.105], [2.571, 3.278, -12.92], [5.094, 6.539, -12.844], [2.576, 0.66, -12.324], [1.259, 1.327, -9.399], [3.772, 1.332, -9.4], [1.27, 4.89, -9.382], [3.781, 4.901, -9.384], [2.508, 6.614, -9.364], [-0.008, 6.604, -9.34], [5.032, 3.049, -9.343], [2.521, 3.042, -9.331], [1.256, 0.854, -8.134], [3.773, 0.855, -8.134], [1.26, 4.416, -8.126], [2.515, 0.021, -8.123], [3.778, 4.421, -8.129], [5.032, 0.021, -8.112], [0.0, 3.588, -8.119], [2.52, 3.587, -8.108], [1.258, 1.79, -6.934], [1.26, 5.352, -6.926], [3.776, 5.352, -6.924], [3.777, 1.793, -6.932], [2.518, 6.219, -6.922], [0.0, 6.218, -6.917], [0.001, 2.659, -6.926], [2.516, 2.656, -6.918], [1.261, 0.891, -5.67], [1.259, 4.449, -5.665], [2.518, 0.0, -5.665], [5.036, 0.002, -5.664], [3.776, 0.89, -5.67], [3.774, 4.447, -5.663], [2.516, 3.558, -5.664], [-0.001, 3.56, -5.669], [5.035, 6.232, -4.405], [2.518, 2.67, -4.405], [2.517, 6.231, -4.406], [1.258, 1.78, -4.408], [1.258, 5.342, -4.407], [5.035, 2.673, -4.408], [3.777, 1.78, -4.409], [3.776, 5.342, -4.407], [0.0, 0.0, -3.147], [3.777, 4.451, -3.147], [0.0, 3.561, -3.147], [3.777, 0.89, -3.147], [2.518, 0.0, -3.147], [1.259, 4.451, -3.147], [2.518, 3.561, -3.147], [1.259, 0.89, -3.147], [1.259, 1.78, -1.888], [0.0, 6.231, -1.888], [1.259, 5.341, -1.888], [0.0, 2.67, -1.888], [3.777, 1.78, -1.888], [2.518, 6.231, -1.888], [3.777, 5.341, -1.888], [2.518, 2.67, -1.888], [2.518, 3.561, -0.629], [1.259, 0.89, -0.629], [2.518, 0.0, -0.629], [1.259, 4.451, -0.629], [0.0, 3.561, -0.629], [3.777, 0.89, -0.629], [0.0, 0.0, -0.629], [3.777, 4.451, -0.629], [3.777, 5.341, 0.629], [2.518, 2.67, 0.629], [3.777, 1.78, 0.629], [2.518, 6.231, 0.629], [1.259, 5.341, 0.629], [0.0, 2.67, 0.629], [1.259, 1.78, 0.629], [0.0, 6.231, 0.629], [0.0, 0.0, 1.888], [3.777, 4.451, 1.888], [0.0, 3.561, 1.888], [3.777, 0.89, 1.888], [2.518, 0.0, 1.888], [1.259, 4.451, 1.888], [2.518, 3.561, 1.888], [1.259, 0.89, 1.888], [1.259, 1.78, 3.147], [0.0, 6.231, 3.147], [1.259, 5.341, 3.147], [0.0, 2.67, 3.147], [3.777, 1.78, 3.147], [2.518, 6.231, 3.147], [3.777, 5.341, 3.147], [2.518, 2.67, 3.147], [3.779, 0.889, 4.406], [3.778, 4.454, 4.406], [1.261, 0.888, 4.404], [1.258, 4.453, 4.408], [5.036, 3.563, 4.407], [2.52, -0.002, 4.407], [2.518, 3.565, 4.407], [5.038, -0.003, 4.41], [1.259, 1.78, 5.658], [1.259, 5.344, 5.668], [3.779, 1.781, 5.663], [2.518, 2.669, 5.664], [5.036, 6.231, 5.674], [3.778, 5.342, 5.666], [5.038, 2.671, 5.667], [2.519, 6.23, 5.669], [1.257, 0.878, 6.912], [3.777, 0.879, 6.919], [3.775, 4.441, 6.92], [1.258, 4.441, 6.928], [5.034, 0.013, 6.937], [5.034, 3.576, 6.928], [2.516, 3.576, 6.925], [2.518, 0.013, 6.931], [1.26, 1.803, 8.102], [3.775, 1.805, 8.113], [3.776, 5.367, 8.114], [1.259, 5.369, 8.127], [2.517, 2.64, 8.126], [-0.0, 2.636, 8.126], [2.518, 6.201, 8.138], [-0.001, 6.198, 8.14], [1.262, 1.253, 9.323], [3.776, 1.263, 9.337], [3.777, 4.817, 9.337], [1.264, 4.833, 9.363], [2.509, 3.111, 9.386], [0.005, 3.112, 9.385], [2.52, 6.672, 9.406], [5.029, 6.664, 9.408], [1.256, 6.052, 12.198], [3.773, 4.824, 12.748], [1.254, 1.55, 12.807], [1.255, 4.117, 13.987], [3.772, 2.114, 13.987], [2.504, 6.713, 14.767], [0.006, 6.712, 14.767], [1.255, 2.248, 15.773], [3.773, 4.025, 15.75], [3.773, 1.342, 16.813], [1.255, 4.954, 16.822], [1.255, 0.501, 17.887], [3.773, 5.788, 17.903], [5.031, 3.144, 18.792], [2.514, 3.145, 18.79], [1.254, 5.788, 19.675], [3.772, 0.502, 19.692], [3.773, 4.956, 20.76], [1.254, 1.342, 20.769], [1.256, 4.029, 21.835], [3.772, 2.249, 21.805]]}}], "notes_on_the_results": {"notes": ["the relaxation of cells 1 and 2 stopped before it had settled, so those values aren't a fully relaxed interface's", "at electron barriers under 0.36 eV the Fermi level is inside r²SCAN's own conduction band, whose electrons may hold the barrier up", "the search could add or remove atoms at the chemical potentials given, as if from a reservoir, and the interface energy includes what that gained; had the two crystals been their only source, with pure elements left over, the same cells would give −2.90 J/m², or less if those elements reacted in turn"]}, "run_times": ["structure search with the learned potential PET-MAD, 3 runs (156 to 258 atoms): 1,677 to 2,193 s each on 16 vCPUs (AMD EPYC).", "r²SCAN relaxation in our DFT code, 3 runs (156 to 258 atoms): 756 to 1,857 s each on 16 vCPUs (AMD EPYC, Intel Xeon).", "r²SCAN single point in our DFT code, 3 runs (156 to 258 atoms): 612 to 5,364 s each on 16 vCPUs (AMD EPYC, Intel Xeon)."]}